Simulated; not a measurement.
{"formula": "MgSi2B12", "space_group": "Pnma", "property": "Seebeck coefficient against doping and temperature", "of": {"carriers": "holes"}, "method": {"name": "Boltzmann equation at a constant relaxation time, on HSE06's bands with spin–orbit coupling, as our own script fitted them to its levels and r²SCAN's", "program": "The DFT code and BoltzTraP2 26.3.1", "known_error": "In our only tests with gaps over 1 eV in r²SCAN, on three oxides and TiCoSb, whose gaps reach 2.2 eV, it fell short of all 14 measured coefficients, typically by a third. Our checks add no k-points between the lines that a note describes, so a value can occasionally be off by several times what they show, above all where many bands cross near an edge, as in a supercell."}, "notes": ["Each mass is that of one parabolic band with as many holes and the same conductivity or Seebeck coefficient.", "The values without an axis are for grains of all orientations side by side.", "While one sign of carrier conducts, the coefficient depends on how the relaxation time changes with energy, and not on its length. The second set of values has scattering in proportion to the density of states, which in doped crystals missed measurements by more, nearly always falling short, and sometimes had the wrong sign.", "The highest power factor is sought among the dopings of 10¹⁷ to 10²¹ per cm³ that give the coefficient the carriers' own sign, and leave the Fermi level within 0.5 eV of the gap.", "Doping only moves the Fermi level in the static crystal's bands, which is crude at 10²¹ per cm³. Phonon drag and polarons are left out, and whether the crystal can be so doped or so heated isn't calculated.", "The remaining notes are on the crystal's structure and ground state.", "The gap in r²SCAN is typically 20 to 30% too narrow, by our tests."], "values": {"net_doping_per_cm3": [1e+18, 1e+19, 1e+20, 1e+21], "seebeck_coefficient_microvolt_per_K": {"300 K": [632, 434, 237, 60], "600 K": [695, 497, 299, 107], "900 K": [733, 534, 336, 143]}, "seebeck_coefficient_with_scattering_by_density_of_states_microvolt_per_K": {"300 K": [621, 423, 230, 55], "600 K": [684, 485, 287, 83], "900 K": [708, 510, 311, 105]}, "seebeck_coefficient_by_axis_microvolt_per_K": {"a": {"300 K": [602, 404, null, null], "600 K": [null, null, null, null], "900 K": [null, null, null, null]}, "b": {"300 K": [644, 445, 248, 61], "600 K": [702, 503, 304, 107], "900 K": [735, 536, 338, 141]}, "c": {"300 K": [649, 450, 251, 62], "600 K": [702, 504, 305, 108], "900 K": [737, 539, 340, 146]}}, "conductivity_over_relaxation_time_1e18_per_ohm_m_s": {"300 K": [0.019, 0.19, 1.9, 19], "600 K": [0.019, 0.19, 1.9, 18], "900 K": [0.018, 0.18, 1.8, 17]}, "conductivity_over_relaxation_time_by_axis_1e18_per_ohm_m_s": {"a": {"300 K": [0.017, 0.17, null, null], "600 K": [null, null, null, null], "900 K": [null, null, null, null]}, "b": {"300 K": [0.037, 0.37, 3.8, 42], "600 K": [0.039, 0.39, 3.9, 40], "900 K": [0.038, 0.38, 3.8, 36]}, "c": {"300 K": [0.004, 0.04, 0.41, 4.5], "600 K": [0.0043, 0.043, 0.43, 4.4], "900 K": [0.0042, 0.042, 0.42, 4.0]}}, "fermi_level_below_the_valence_band_top_eV": {"300 K": [-0.13, -0.07, -0.01, 0.13], "600 K": [-0.31, -0.19, -0.06, 0.12], "900 K": [-0.5, -0.32, -0.14, 0.09]}, "conductivity_mass_in_electron_masses": {"300 K": [1.5, 1.5, 1.5, 1.5], "600 K": [1.5, 1.5, 1.5, 1.5], "900 K": [1.6, 1.6, 1.6, 1.7]}, "seebeck_mass_in_electron_masses": {"300 K": [2.9, 2.9, 2.8, 2.0], "600 K": [2.4, 2.4, 2.3, 2.0], "900 K": [2.1, 2.1, 2.1, 1.9]}, "highest_power_factor_over_relaxation_time_1e10_W_per_m_K2_s": {"300 K": 12, "600 K": 25, "900 K": 36}, "doping_at_that_power_factor_per_cm3": {"300 K": 2e+20, "600 K": 5e+20, "900 K": 7e+20}, "seebeck_coefficient_at_that_power_factor_microvolt_per_K": {"300 K": 164, "600 K": 168, "900 K": 171}, "gap_of_these_bands_eV": 2.63}, "structure": {"cell": {"a": 11.003, "b": 6.113, "c": 8.377}, "sites": [["Mg", "4c", 0.0709, 0.25, 0.1589], ["Si", "4c", 0.0817, 0.25, 0.8679], ["Si", "4c", 0.4155, 0.25, 0.1012], ["B", "4c", 0.1007, 0.25, 0.4454], ["B", "4c", 0.1534, 0.25, 0.6487], ["B", "4c", 0.3526, 0.25, 0.3454], ["B", "4c", 0.403, 0.25, 0.5569], ["B", "8d", 0.1693, 0.5148, 0.9668], ["B", "8d", 0.1728, 0.017, 0.5301], ["B", "8d", 0.2082, 0.5919, 0.1662], ["B", "8d", 0.213, 0.091, 0.3335]], "relaxed_in": "r²SCAN", "starting_structure": "a measured one from the Crystallography Open Database"}, "ground_state": {"method": "r²SCAN", "program": "dft", "energy_above_hull_meV_per_atom": 0, "magnetic_order": "none"}, "notes_on_the_results": {"notes": ["The bands are r²SCAN's, corrected by a fit to HSE06's own levels at 35 k-points. Near the edges the fit misses a point that is left out of it by about 3 meV, on average.", "The bands have a gap of 2.63 eV, against a gap of 2.12 eV in r²SCAN with spin–orbit coupling.", "Within 0.3 eV of their top, the valence bands have maxima at a point near k = (0.25, 0, 0) (2 valleys) and at the zone-boundary point k = (0.5, 0, 0.5) (one valley, shared by 2 bands, 0.17 eV lower). Here k is in the reciprocal axes of the conventional cell. Valleys with a barrier of under 15 meV between them count as one. Where two bands cross, the interpolation can make the crossing look like a valley.", "The sums count the calculated bands' states within 1.2 eV of the band edges, with BoltzTraP2's limit on the Fermi function's argument (fd._FD_XMAX) set to 60. For the second set, our script finds the mean squared velocity at each energy in bins of 0.005 meV, on up to eight randomly shifted k-meshes.", "BoltzTraP2 interpolated the bands from 546 k-points that symmetry leaves distinct, and misses further points near the edges by about 1 meV. The crystal's lattice planes lie up to 11.0 Å apart, so each k-point near a band edge was put on a line of 12 across the zone, at right angles to those planes. As a check, the sums were repeated with lines of half as many, and with a Fourier series that is smoother from one line to the next, each time with other random shifts. That changes the given tables of Seebeck coefficients and conductivities by 5% or less, with a coefficient's size taken as at least 86 μV/K and at most 500. Any that it changes by over 5%, or doesn't give, is null, as is an axis's coefficient wherever its conductivity is. So is any mass or power factor that rests on one, or itself changes by over 10%, or whose best doping isn't settled."]}, "run_times": {"this_property": ["r²SCAN+SOC single point with band energies, 7 runs (60 atoms, 16 k-points): from 27 s (bands at 5 k-points) to 88 s (bands at 61 k-points) on 16 vCPUs (AMD EPYC), summing to 6.8 min.", "Gaussian-process model of a hybrid's correction to the bands, 3 runs: 2 s each on 4 vCPUs (AMD EPYC), summing to 6 s.", "HSE06+SOC single point with band energies, 4 runs (60 atoms, 8 k-points, light settings): from 1.9 min to 2.4 min (both of those: bands at 6 k-points) on 32 vCPUs (AMD EPYC), summing to 8.8 min.", "r²SCAN+SOC single point with band energies, 5 runs (60 atoms, 16 k-points): from 3.7 min (bands at 68 k-points) to 9.4 min (bands at 69 k-points) on 16 vCPUs (Intel Xeon), summing to 32 min.", "BoltzTraP2, band interpolation and Boltzmann transport, 3 runs (60 atoms, 19 bands): from 19 s (546 irreducible k-points) to 23 s (421 irreducible k-points) on 4 vCPUs (Intel Xeon), summing to 64 s.", "BoltzTraP2, band interpolation and search for valleys (60 atoms, 19 bands, 209 irreducible k-points): 7 s on 4 vCPUs (Intel Xeon).", "Together these used 15 vCPU-hours."]}}